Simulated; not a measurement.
{"material": "amorphous SiO₂/largely crystalline HfO₂ with an oxide layer of 75% Zr and 25% Mg", "family": "dipole layers between amorphous silica and largely crystalline hafnia", "design": {"dopant": "Mg", "codopant": "Zr", "share": 75}, "added_cations_1e14_per_cm2": {"Mg": 1.81, "Zr": 5.44}, "method": "Learned potentials made this structure. NEP89 quenched the two films, and PET-MAD relaxed them, and then, with every mass set to 25 u, melted the middle of the stack at 5000 K, held it at 3200 K for 4.5 ps, cooled it to 1400 K in 9 ps and then to 100 K, and relaxed it. r²SCAN at 500 eV (PAW, Γ point, dipole correction) then relaxed it for up to 12 steps, towards 0.12 eV/Å. Atoms tagged 0 stayed where the potentials put them, and those tagged 2 moved as one body. The undoped stacks' and crystalline oxides' values were calculated beforehand in the DFT code, with the same PAW files. A threshold shift is the vacuum step of a blank, which is the same stack with a layer of HfO₂, less this stack's.", "check_against_measurements": "This method missed its check: for six elements, differences between mean shifts were 0.32 V off, where 0.25 was allowed and predicting no change gives 0.44. That supports a large change's direction, and not its size. The other quantities are unchecked. No measured shift was compared for Zr.", "limits": "There is no silicon channel, gate metal or fixed charge, and the layer was put at the interface by hand. The potentials have no explicit long-range electrostatics. PET-MAD's energies favour large dipoles more than r²SCAN's do, so it probably exaggerates differences between layers. The slab's free faces can set its gap. The melt's height is fixed by an assumed volume for each oxide, which the added thickness mostly repeats.", "note": "This is one small glass. Its step scatters from glass to glass by 0.6 to 1.2 V, depending on the layer, so only the mean of many is a prediction. A state's shares are as the DFT code divides it among the atoms, and another division would give other shares.", "zero_of_the_shifts": "The blank only adds HfO₂ to HfO₂, which should shift nothing, yet its vacuum step lies 0.26 ± 0.05 V from that of the stack with no layer, for an unknown cause. So the zero of these shifts is unsure by about that much, and those from the blank were mostly more negative than the measured ones. This layer's mean shift is negative from the blank and positive from the stack with no layer, so the calculation doesn't show which way it moves a threshold.", "threshold_shift_of_all_cells_V": {"mean": -0.092, "standard_error": 0.061, "cells": 128, "mean_from_the_stack_with_no_layer": 0.173}, "r2SCAN": {"vacuum_step_hafnia_less_silica_eV": -1.822, "slab_gap_eV": 3.88, "highest_filled_state_shares": {"O": 0.95, "Si": 0.03, "Hf": 0.0, "Zr": 0.01, "Mg": 0.01}, "lowest_empty_state_shares": {"O": 0.39, "Si": 0.0, "Hf": 0.53, "Zr": 0.08, "Mg": 0.0}, "threshold_shift_V": 0.453, "largest_force_left_eV_per_angstrom": 0.085, "dopants": {"Mg": {"effective_coordination_number": 4.58, "oxygen_bond_angstrom": 2.081, "share_of_its_oxygens_on_Si": 0.56, "share_of_its_oxygens_on_Hf": 0.33}, "Zr": {"effective_coordination_number": 5.09, "oxygen_bond_angstrom": 2.065, "share_of_its_oxygens_on_Si": 0.44, "share_of_its_oxygens_on_Hf": 0.52}}, "Si_O_Si_bridges": 42, "oxygens_on_one_Si": 13, "O_O_bonds": 0}, "structure_from_the_learned_potentials": {"cell_angstrom": [10.5, 10.5, 29.0], "elements": "O O Si O O O O Si Si O O Si O O O Si O O Si Si Si O O Si O O O Si O O Si Si O O O O O Si Si O O O Si Si O O Si O O Si O O O O O O O O O Si O Si Si O O O O Si Si O O Si Hf O O O Hf Hf O O O Hf O Hf O Hf Hf O O Hf Hf O O O O Hf O O O O Hf Hf O Hf Hf O O O O O O O O O Hf Hf Hf Hf O O O O O Hf O O Hf O O O O Hf O O O Hf Hf O O O Hf O O O O O Zr Zr O Zr O O O Mg Mg Zr O O O O O Zr O O O Zr", "tags": "1000101110101100011011011111001100111011010100010001010111100101000010001122121211112122222221222112121221121122111212221221111111121222112212211111111111111111111111", "positions_angstrom": [[9.938, 3.042, 10.737], [0.514, 7.755, 8.048], [7.578, 5.099, 6.086], [5.448, 2.96, 7.441], [10.016, 0.652, 11.699], [6.96, 9.418, 5.869], [6.469, 0.192, 14.426], [9.499, 7.104, 11.02], [2.816, 0.412, 9.592], [1.35, 4.02, 5.502], [9.633, 9.932, 15.157], [0.034, 3.964, 6.486], [1.48, 1.263, 10.021], [9.912, 8.686, 10.922], [3.249, 5.728, 5.732], [6.077, 6.374, 8.34], [7.47, 6.648, 5.513], [9.641, 6.359, 9.589], [0.492, 1.831, 11.164], [3.808, 7.034, 6.496], [8.295, 3.062, 10.914], [8.05, 7.114, 11.757], [5.039, 7.69, 5.668], [8.355, 2.876, 13.914], [8.442, 7.823, 17.86], [6.036, 1.09, 16.783], [7.579, 2.122, 9.83], [5.817, 4.71, 10.634], [6.71, 7.757, 7.773], [0.316, 5.029, 7.678], [7.874, 0.684, 9.22], [3.492, 8.98, 12.028], [4.504, 6.445, 7.87], [2.979, 3.756, 7.573], [5.054, 8.486, 12.362], [3.544, 10.136, 10.818], [7.952, 2.515, 12.401], [4.164, 3.02, 8.398], [8.115, 10.239, 14.491], [3.279, 3.521, 14.183], [4.05, 3.232, 5.25], [1.719, 6.002, 9.798], [5.555, 2.891, 5.834], [9.05, 9.912, 11.466], [9.461, 0.794, 8.68], [3.743, 1.508, 8.806], [9.966, 0.881, 7.151], [7.841, 10.104, 10.408], [0.534, 10.145, 6.838], [2.902, 4.169, 5.982], [2.411, 9.718, 8.578], [5.93, 6.181, 9.923], [6.595, 4.036, 5.322], [7.437, 4.394, 10.697], [0.008, 2.388, 6.874], [2.794, 9.663, 13.271], [5.31, 4.758, 12.161], [2.142, 5.081, 12.383], [2.684, 7.631, 11.556], [0.559, 6.25, 8.689], [9.084, 4.483, 5.921], [5.278, 0.296, 15.56], [1.488, 8.949, 7.492], [4.777, 3.806, 9.725], [8.576, 0.774, 6.341], [6.12, 1.372, 5.659], [6.996, 5.216, 7.622], [7.029, 0.372, 6.595], [1.747, 6.316, 11.438], [2.605, 8.134, 6.606], [6.599, 0.377, 8.22], [6.583, 7.89, 6.149], [4.663, 3.673, 19.626], [1.311, 2.028, 15.014], [6.494, 5.536, 23.742], [1.576, 0.288, 21.936], [1.683, 10.423, 18.569], [2.686, 9.035, 22.218], [9.843, 6.951, 15.652], [9.352, 3.787, 21.738], [5.477, 1.874, 19.796], [1.536, 3.074, 19.138], [8.65, 2.614, 17.357], [8.456, 3.78, 18.997], [4.052, 2.038, 23.707], [9.686, 7.536, 19.641], [0.1, 0.285, 23.324], [4.106, 0.289, 21.742], [9.301, 2.038, 23.698], [2.689, 2.038, 22.227], [7.936, 5.536, 22.214], [9.299, 5.541, 23.694], [6.496, 9.031, 23.743], [2.964, 2.174, 20.204], [1.243, 2.036, 23.75], [5.351, 0.283, 23.327], [4.103, 3.785, 21.743], [0.202, 9.216, 19.647], [0.388, 6.939, 18.153], [6.822, 3.784, 21.936], [3.608, 7.135, 19.611], [5.35, 7.283, 23.321], [9.695, 0.072, 17.68], [5.35, 3.784, 23.328], [7.938, 2.035, 22.22], [8.162, 5.851, 19.895], [2.696, 5.437, 20.134], [1.573, 3.786, 21.937], [3.982, 6.252, 14.714], [8.59, 1.447, 14.711], [9.35, 7.285, 21.731], [6.822, 0.285, 21.933], [8.477, 5.133, 16.969], [2.867, 9.14, 20.052], [6.736, 2.91, 16.625], [0.098, 3.786, 23.326], [4.653, 0.094, 19.722], [2.686, 5.538, 22.221], [1.242, 5.539, 23.744], [9.354, 0.29, 21.736], [1.422, 4.496, 15.872], [4.1, 7.284, 21.737], [6.495, 2.032, 23.747], [0.007, 5.44, 16.904], [8.234, 2.05, 20.059], [1.497, 1.885, 17.522], [9.259, 0.349, 19.607], [9.694, 3.771, 14.017], [6.107, 6.904, 17.118], [4.948, 3.763, 16.076], [5.394, 8.668, 19.402], [0.098, 7.286, 23.318], [8.112, 8.933, 20.079], [1.569, 7.286, 21.926], [4.053, 9.034, 23.693], [7.936, 9.035, 22.213], [7.782, 6.755, 15.929], [7.056, 3.555, 14.656], [6.82, 7.285, 21.925], [1.244, 9.033, 23.743], [6.719, 7.24, 19.058], [9.302, 9.037, 23.688], [4.051, 5.539, 23.698], [0.463, 1.391, 19.696], [4.816, 9.294, 15.902], [6.484, 3.824, 18.449], [4.982, 4.65, 14.14], [1.263, 3.852, 13.749], [8.237, 9.687, 12.881], [6.789, 7.919, 13.042], [6.654, 6.3, 14.31], [0.19, 6.521, 11.95], [10.454, 4.303, 18.699], [2.41, 0.911, 13.816], [10.16, 1.465, 16.171], [10.158, 8.779, 16.687], [1.416, 2.248, 12.42], [1.492, 9.333, 16.95], [3.576, 0.338, 18.172], [5.277, 5.901, 19.584], [7.596, 8.595, 14.955], [2.982, 2.81, 16.159], [3.946, 1.163, 15.19], [3.192, 7.116, 17.708], [3.284, 3.651, 18.138], [4.332, 7.446, 16.202]]}, "structure_after_r2SCAN": {"cell_angstrom": [10.5, 10.5, 29.0], "elements": "O O Si O O O O Si Si O O Si O O O Si O O Si Si Si O O Si O O O Si O O Si Si O O O O O Si Si O O O Si Si O O Si O O Si O O O O O O O O O Si O Si Si O O O O Si Si O O Si Hf O O O Hf Hf O O O Hf O Hf O Hf Hf O O Hf Hf O O O O Hf O O O O Hf Hf O Hf Hf O O O O O O O O O Hf Hf Hf Hf O O O O O Hf O O Hf O O O O Hf O O O Hf Hf O O O Hf O O O O O Zr Zr O Zr O O O Mg Mg Zr O O O O O Zr O O O Zr", "tags": "1000101110101100011011011111001100111011010100010001010111100101000010001122121211112122222221222112121221121122111212221221111111121222112212211111111111111111111111", "positions_angstrom": [[9.974, 3.068, 10.672], [0.514, 7.755, 8.048], [7.578, 5.099, 6.086], [5.448, 2.96, 7.441], [10.038, 0.692, 11.66], [6.96, 9.418, 5.869], [6.578, 0.238, 14.372], [9.57, 7.128, 11.024], [2.821, 0.413, 9.578], [1.35, 4.02, 5.502], [9.743, 9.968, 15.08], [0.034, 3.964, 6.486], [1.479, 1.264, 9.968], [9.97, 8.71, 10.88], [3.249, 5.728, 5.732], [6.077, 6.374, 8.34], [7.47, 6.648, 5.513], [9.668, 6.352, 9.609], [0.521, 1.861, 11.113], [3.808, 7.034, 6.496], [8.334, 3.088, 10.864], [8.129, 7.124, 11.77], [5.039, 7.69, 5.668], [8.456, 2.924, 13.874], [8.562, 7.877, 17.788], [6.142, 1.119, 16.738], [7.591, 2.111, 9.834], [5.855, 4.708, 10.601], [6.71, 7.757, 7.773], [0.316, 5.029, 7.678], [7.877, 0.68, 9.214], [3.56, 8.996, 12.001], [4.504, 6.445, 7.87], [2.979, 3.756, 7.573], [5.136, 8.532, 12.302], [3.564, 10.168, 10.808], [8.019, 2.583, 12.369], [4.164, 3.02, 8.398], [8.218, 10.277, 14.438], [3.374, 3.557, 14.134], [4.05, 3.232, 5.25], [1.75, 6.023, 9.767], [5.555, 2.891, 5.834], [9.102, 9.932, 11.42], [9.461, 0.794, 8.68], [3.743, 1.508, 8.806], [9.966, 0.881, 7.151], [7.865, 10.089, 10.391], [0.534, 10.145, 6.838], [2.902, 4.169, 5.982], [2.411, 9.718, 8.578], [5.937, 6.195, 9.925], [6.595, 4.036, 5.322], [7.479, 4.414, 10.612], [0.008, 2.388, 6.874], [2.882, 9.661, 13.264], [5.392, 4.732, 12.138], [2.216, 5.084, 12.31], [2.775, 7.641, 11.522], [0.559, 6.25, 8.689], [9.084, 4.483, 5.921], [5.389, 0.338, 15.501], [1.488, 8.949, 7.492], [4.79, 3.811, 9.716], [8.576, 0.774, 6.341], [6.12, 1.372, 5.659], [6.996, 5.216, 7.622], [7.029, 0.372, 6.595], [1.823, 6.341, 11.398], [2.605, 8.134, 6.606], [6.599, 0.377, 8.22], [6.583, 7.89, 6.149], [4.753, 3.77, 19.551], [1.43, 2.046, 14.935], [6.604, 5.614, 23.672], [1.685, 0.366, 21.866], [1.768, 10.457, 18.481], [2.796, 9.113, 22.148], [9.942, 6.97, 15.59], [9.462, 3.865, 21.667], [5.559, 1.962, 19.724], [1.63, 3.106, 19.04], [8.74, 2.648, 17.323], [8.552, 3.854, 18.946], [4.162, 2.116, 23.636], [9.797, 7.586, 19.567], [0.209, 0.363, 23.253], [4.215, 0.367, 21.672], [9.41, 2.116, 23.627], [2.799, 2.116, 22.156], [8.046, 5.614, 22.144], [9.409, 5.619, 23.623], [6.605, 9.109, 23.672], [3.054, 2.246, 20.134], [1.353, 2.114, 23.68], [5.46, 0.361, 23.257], [4.212, 3.863, 21.672], [0.302, 9.271, 19.581], [0.489, 6.98, 18.082], [6.931, 3.862, 21.865], [3.723, 7.22, 19.54], [5.459, 7.361, 23.25], [9.84, 0.113, 17.611], [5.46, 3.862, 23.258], [8.048, 2.113, 22.149], [8.27, 5.924, 19.838], [2.826, 5.515, 20.065], [1.682, 3.864, 21.866], [4.083, 6.276, 14.665], [8.697, 1.486, 14.65], [9.459, 7.363, 21.66], [6.932, 0.363, 21.862], [8.579, 5.171, 16.931], [2.966, 9.228, 19.97], [6.832, 2.944, 16.589], [0.207, 3.864, 23.255], [4.728, 0.193, 19.634], [2.796, 5.616, 22.15], [1.352, 5.617, 23.674], [9.464, 0.368, 21.665], [1.509, 4.506, 15.826], [4.21, 7.362, 21.666], [6.604, 2.11, 23.676], [0.107, 5.472, 16.841], [8.344, 2.116, 19.997], [1.567, 1.922, 17.431], [9.366, 0.416, 19.53], [9.796, 3.813, 13.976], [6.217, 6.974, 17.073], [5.046, 3.774, 16.025], [5.485, 8.762, 19.334], [0.207, 7.364, 23.247], [8.212, 8.993, 20.004], [1.679, 7.364, 21.855], [4.162, 9.112, 23.622], [8.046, 9.113, 22.142], [7.883, 6.786, 15.887], [7.178, 3.608, 14.64], [6.93, 7.363, 21.855], [1.354, 9.111, 23.672], [6.828, 7.347, 19.008], [9.411, 9.115, 23.617], [4.16, 5.617, 23.627], [0.57, 1.44, 19.631], [4.933, 9.337, 15.837], [6.581, 3.895, 18.396], [5.09, 4.674, 14.108], [1.364, 3.867, 13.692], [8.311, 9.702, 12.842], [6.859, 7.961, 13.02], [6.724, 6.348, 14.292], [0.283, 6.582, 11.944], [10.554, 4.346, 18.639], [2.518, 0.937, 13.727], [10.281, 1.505, 16.104], [10.264, 8.81, 16.599], [1.469, 2.271, 12.352], [1.6, 9.352, 16.874], [3.654, 0.43, 18.082], [5.39, 5.998, 19.522], [7.697, 8.633, 14.926], [3.085, 2.825, 16.094], [4.066, 1.202, 15.114], [3.313, 7.184, 17.645], [3.385, 3.685, 18.063], [4.446, 7.487, 16.131]]}, "run_times": ["melt and quench of 2 cells with the learned potential PET-MAD, 64 runs (166 atoms): 2,265 to 5,915 s each on 4 vCPUs (AMD EPYC, Intel Xeon).", "r²SCAN relaxation, 128 runs (166 atoms): 116 to 1,186 s each on 16 vCPUs (AMD EPYC, Intel Xeon).", "HSE06 single point, 4 runs (166 atoms): 663 to 795 s each on 16 vCPUs (AMD EPYC, Intel Xeon)."]}